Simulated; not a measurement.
{"formula": "Ca4GeP4", "space_group": "P4_2/nmc", "property": "point defect", "of": {"defect": "C on P's site"}, "method": {"name": "HSE06 supercell at one k-point, with the atoms held where r²SCAN left them after a search in PBEsol, and corrected for its size", "program": "VASP 6.6.1, with our DFT code for the band gap and the permittivities, our DFT code for the step to the valence-band top, and pydefect 0.10.1 for the correction", "known_error": "Only two deep acceptors' levels were checked, which were 0.06 and 0.13 eV deeper than measured. Any check of this hybrid's levels against measurement, here or in the notes, used r²SCAN's step from the supercell's highest filled level to the valence-band top. None was repeated with the hybrid's own step, which is used here. That step is calculated in our DFT code, and is taken to be the same in VASP."}, "notes": ["Charges from +3 to −1 were calculated, in a supercell of 54 atoms whose images lie 10.4 Å apart. There, at one mean-value k-point, away from Γ, VASP relaxed 16 defect structures with PBEsol, and then, with r²SCAN, the best at each charge that the defect held. A relaxation stops, often at its first step in the second functional, once it is predicted to gain under 4 meV more in the first or 8 meV in the second, and that gain is counted. One that runs out of steps may have up to 50 meV left. The size correction (after Kumagai and Oba) uses a static permittivity of 15.6 to 17.4 by axis, from our DFT code's perturbation theory with r²SCAN. That functional gives this crystal a direct gap of only 0.42 eV, so the permittivity is a rough one, from a coarse k-mesh that avoids the points of high symmetry.", "Only the nearest neighbours are listed, so longer bonds may be left out."], "caution": "Some of these results are doubtful; see the notes after them.", "structure": {"origin_choice": 2, "cell": {"a": 8.295, "c": 6.191}, "sites": [["Ca", "8g", 0.25, 0.0184, 0.5696], ["Ge", "2a", 0.75, 0.25, 0.75], ["P", "8g", 0.25, 0.517, 0.0369]], "relaxed_in": "r²SCAN", "starting_structure": "a calculated one from the Alexandria database"}, "values": {"host_band_gap_eV": 0.81, "stable_charges": [3, 2, 1, 0, -1], "transition_levels": [{"charges": "+3/+2", "above_valence_band_eV": 0.04, "below_conduction_band_eV": 0.77}, {"charges": "+2/+1", "above_valence_band_eV": 0.17, "below_conduction_band_eV": 0.63}, {"charges": "+1/0", "above_valence_band_eV": 0.27, "below_conduction_band_eV": 0.54}, {"charges": "0/-1", "above_valence_band_eV": 0.62, "below_conduction_band_eV": 0.19}]}, "ground_state": {"method": "r²SCAN", "program": "our DFT code", "energy_above_hull_meV_per_atom": 26, "magnetic_order": "none"}, "notes_on_the_results": {"notes": ["VASP then ran HSE06 on six of the defect's structures and on the perfect cell, with the atoms held. Those are the states that were stable in r²SCAN or might become so, and the hybrid hasn't tested any other charge. The valence-band top is the perfect cell's highest level, moved by HSE06's own step from its k-point to the true top, and the gap of 0.8 eV is HSE06's by our DFT code. The step from the perfect cell's highest filled level to the valence-band top is 0.15 eV, by two HSE06 runs in our DFT code on r²SCAN's structures: the perfect supercell at its one k-point, and the crystal's own cell on a k-mesh. Having only one k-point shifts that level, usually downwards through the exact exchange, and counting the step from it cancels that error.", "As the Fermi level rises through the gap, the defect's charge goes from +3 to +2, then +1, then 0, then −1. (+3/+2) lies 0.04 eV above the valence-band top and 0.77 eV below the conduction-band bottom. (+2/+1) lies 0.17 eV above the valence-band top and 0.63 eV below the conduction-band bottom. (+1/0) lies 0.27 eV above the valence-band top and 0.54 eV below the conduction-band bottom. (0/−1) lies 0.62 eV above the valence-band top and 0.19 eV below the conduction-band bottom.", "Counting from the valence-band top, the study from r²SCAN's energies, in the same gap, has (+2/0) at 0.17 eV; (0/−1) at 0.64 eV.", "At a charge of −1, it has 1 Ge at 1.91 Å and 5 Ca at 2.52 to 2.98 Å, where P had 1 Ge at 2.34 Å and 6 Ca at 2.91 to 3.31 Å (of which 1 Ca is now 3.54 Å away). At a charge of 0, with one unpaired electron and 71% of the atoms' spin on one C, it has 1 Ge at 1.97 Å and 6 Ca at 2.70 to 3.35 Å, where P had 1 Ge at 2.34 Å and 6 Ca at 2.91 to 3.31 Å. At a charge of +1, it has 1 Ge at 1.94 Å, 1 P at 1.94 Å and 3 Ca at 2.54 to 2.61 Å, where P had 1 Ge at 2.34 Å and 6 Ca at 2.91 to 3.31 Å (of which 3 Ca are now 4.23 to 4.54 Å away), and lies 1.6 Å off the site. At a charge of +2, with one unpaired electron and 57% of the atoms' spin on one C, it has 1 P at 1.83 Å, 1 Ge at 2.00 Å and 3 Ca at 2.60 to 2.79 Å, where P had 1 Ge at 2.34 Å and 6 Ca at 2.91 to 3.31 Å (of which 3 Ca are now 4.35 to 4.72 Å away), and lies 1.8 Å off the site. At a charge of +3, it has 1 P at 1.82 Å, 1 Ge at 1.91 Å and 3 Ca at 2.60 to 2.94 Å, where P had 1 Ge at 2.34 Å and 6 Ca at 2.91 to 3.31 Å (of which 3 Ca are now 3.89 to 4.20 Å away), and lies 1.3 Å off the site, and one P atom has moved 1.5 Å off its site, and two P have formed a bond of 2.33 Å.", "That near the valence-band top, and at so high a charge, (+3/+2) and (+2/+1) may not lie in the gap at all, given the error of the correction for the cell's size.", "The charges +2 and +1 are stable by 0.07 eV at most, which is within this method's error, so they may not all be stable.", "The remaining notes are on the crystal's structure and ground state.", "The crystal lies 26 meV per atom above another structure of this formula, one built by analogy with a form of Ca₄SiP₄, in space group P-43n.", "In r²SCAN, a gap as narrow as this crystal's is often half the real one, or less."]}, "run_times": {"this_property": ["Our DFT code, r²SCAN single point (18 atoms, 24 k-points): 12 s on 4 vCPUs (AMD EPYC).", "Our DFT code, HSE06 single point with band energies (18 atoms, 54 k-points, bands at 2 k-points): 2.9 min on 16 vCPUs (AMD EPYC).", "Our DFT code, r²SCAN single point with band energies (18 atoms, 54 k-points, bands at 4 k-points): 13 s on 4 vCPUs (AMD EPYC).", "Our DFT code, r²SCAN DFPT permittivity and Born charges with their ground state (18 atoms, 36 k-points): 2.4 min on 16 vCPUs (AMD EPYC).", "Our DFT code, r²SCAN DFPT Γ-point phonons with their ground state (18 atoms, 36 k-points): 11 min on 16 vCPUs (AMD EPYC).", "pydefect, finite-size charge corrections, 30 runs: 2 to 3 s each on 4 vCPUs, summing to 64 s.", "Our DFT code, HSE06 single point of the perfect supercell for the step to the valence-band top (54 atoms, 1 k-point): 10 s on 16 vCPUs (Intel Xeon).", "Our DFT code, HSE06 single point with band edges for the step to the valence-band top (18 atoms, 36 k-points): 25 s on 16 vCPUs (Intel Xeon).", "Its runs, timed or not, include those on the perfect crystal, and the semilocal search for the defect's structures."]}}